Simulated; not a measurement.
{"property": "capture of carriers at a defect's level", "host": "SiGe, ordered as zinc blende (the real alloy is random)", "formula": "SiGe", "space_group": "F-43m", "defect": "C on a site of Si next to P on a site of Ge", "symbol": "C_Si–P_Ge", "level": "(0/-1)", "series": ["Capture at the levels of C_Si–P_Ge in SiGe, ordered as zinc blende (the real alloy is random)", "Capture at the (0/-1) level of C_Si in SiGe, ordered as zinc blende (the real alloy is random), alone and with a neighbouring defect", "Capture at the (0/-1) level of P_Ge in SiGe, ordered as zinc blende (the real alloy is random), alone and with a neighbouring defect"], "method": "Every value is calculated by DFT, and not measured, in our plane-wave PAW DFT code. Each is under its method's name: the screened hybrid HSE06; DD-r²SCAN, which is r²SCAN with a share of 1/ε∞ = 0.081 of unscreened exact exchange; the middle-range hybrid HISS; or plain r²SCAN, whose gap is too narrow. The cell has 216 sites, on r²SCAN's lattice, with a shifted 2×2×2 k-mesh and smooth cutoffs centred on 390 eV (HSE06, DD-r²SCAN, HISS and r²SCAN). The defect's runs and the band edges take large frozen cores for Ge. Each charge's start came from a search of many sites, shapes and spins in r²SCAN and HSE06, on an earlier build. HSE06 relaxed those starts. To find two states that a downhill path joins, one charge's structure is then given the other charge and relaxed. Each method relaxed both states at those spins, and followed each along the line through the minima, with closed shells kept unpolarised. Lower electronic states were searched for at both minima's structures, and not at the other points. The points take a looser SCF tolerance than the default, which moved a test's energy by under 0.2 meV. Where the carrier leaves its orbital on the defect, the difference of the two curves is extended as a straight line. Levels have Kumagai and Oba's correction (Phys. Rev. B 89, 195205), and count from that method's own band edges. Cross-sections follow Alkauskas, Yan and Van de Walle (Phys. Rev. B 90, 075202), on each method's anharmonic curves. All take HSE06's electron–phonon coupling with the bands within 26 meV of the edge, uncorrected for the cell's charge, and a point charge's Sommerfeld factor at HSE06's harmonic mean mass. That analysis is by our own code. There is no spin–orbit coupling, dispersion term, vibrational entropy or narrowing of the gap by vibrations.", "lab_check": {"result": "This kind missed most of the marks that were set before it was compared with measurements. Only its levels passed. The figures are HSE06's, mostly for Si, Ge and GaN, and no gate oxide or silicon nitride was checked.", "levels": "Passed in HSE06 and DD-r²SCAN, and missed in the other two. 55 of 57 were found, and missed by 0.13 eV on average (10% of the gap), and by up to 0.67. DD-r²SCAN's missed by 0.13, HISS's by 0.18 and r²SCAN's by 0.28. Differences within a host missed by 0.14 eV, which is 90% of their mean size, though those over 0.2 eV had the right sign in 93% of pairs. The only three in oxides (Ga₂O₃ and ZnO) were all about 0.4 eV too shallow (34 to 71% of their depth). HSE06's gaps of GaN and AlN are 8% too narrow, and the other hybrids' 5 to 16% too wide. Oxides' gaps may be further off.", "relaxation_energies": "Missed. 20 were too large by 0.17 eV on average (53% of the measured mean), as an offset and not a factor, and the other hybrids' were larger still. In GaN about 0.07 eV of that comes from how the measured ones are defined. Changes within a host were good to 28%, and those over 0.1 eV had the right sign in 96% of pairs. Ten phonon energies were 37% too low, largely as they leave out the ions beyond the cell.", "light": "Missed. All 16 energies were too low, by 0.45 eV on average (17%; DD-r²SCAN's missed by 12% and HISS's by 11%) and by up to 1.3 in ZnO, though changes over 0.2 eV within a host all had the right sign. Ten widths in GaN were within 11% on average, but their order was unreliable.", "cross_sections": "Missed badly. 30 of 44 got a value. The 16 that release under three times their relaxation energy were off by a median factor of 10, and by up to 10⁵. The other 14 were off by a median factor of about 6,000, and by up to 10¹⁰ or more, nearly all too low, as were all 7 at attractive centres.", "barriers": "Missed. The cross-sections' own had a value for only 11, which missed by 0.02 eV on average, or as much as their size. Of the 16 classical barriers on the curves, 8 were under 0.1 eV, and the rest were 0.12 to 2.3 eV. So a high barrier or a small cross-section here doesn't show that the real capture is slow."}, "known_error": "A random sample, of 69 levels of 25 defects, was repeated in HSE06 in a cell about twice as large, at one k-point. In gaps over 2 eV the levels moved by 0.3% of the gap on average, the relaxation energies by 1.5% of their mean and the barriers by 5% of theirs. In narrower gaps those were 1.3%, 7% and 27%, the last mostly in a few cases. Cross-sections typically moved under twofold, but at worst by over 10⁵ (in Ge). By the later, fuller set of those repeats, about one in nine distances between the minima, and one in seven Huang–Rhys factors, moved by 10% or more. Searching 26 crossings in all coordinates changed their barriers by about 20% of their mean, and lowered 5 by over 0.1 eV. In a small cell, VASP's HSE06 repeated 172 sums of the two relaxation energies to 0.3% of their mean in the wider gaps, and to 0.5% in the narrower. In one more it ended in another electronic state, and was 55% higher. A barrier that rests on an extended curve is rough. Searching 61 defects again, with three times the random moves, found a lower state at 7 of their 183 stable charges (4%).", "definitions": "Q is the mass-weighted distance along the straight line from the higher charge's minimum (x = 0) to the lower's (x = 1). A charge's relaxation energy is its energy at the other's structure above its own minimum. Its phonon energy is from the cell's curvature along Q about that minimum, and its Huang–Rhys factor counts the phonons in its relaxation. A barrier on the curves is the least classical energy at which the two states meet, with the carrier at its band's edge. Tunnelling or a crossing off the line can make a real activation energy far lower, and a repulsive centre's field adds to it. Marcus's is (released − λ)²/4λ, for the mean relaxation energy λ, where the two are within twofold. A capture is inverted if it releases more than the final charge's relaxation energy. Light's energies are vertical ones, between the level and that band's edge. They're given where they lie in the gap and both charges keep the carrier on the defect, and don't show that it glows. A width is at half height, for a Gaussian. It takes one vibration along the line for all those in the cell, and so is narrower than they would give wherever soft and stiff ones both take part. A cross-section is for direct capture by many phonons alone, into one final structure, and is the coefficient over √(3kT/m), with the density-of-states mass. It leaves out capture through excited or hydrogen-like states, other vibrations, Auger capture and light, so a real one can be far larger. The carrier is taken to be in its band, though many oxides trap holes by themselves. A host's atom between the sites, with an empty site beside it, has sometimes just swung aside by about 1 Å, with its bonds whole. A small v is a vacancy.", "notes_with_values_in_HSE06_unless_they_name_another_method": ["Some of these results are doubtful; see the notes after them."], "band_gap_eV": {"HSE06": 1.09, "DD-r²SCAN": 1.1, "HISS": 1.35, "r²SCAN": 0.77}, "level_above_valence_band_eV": {"HSE06": 0.94, "DD-r²SCAN": 0.96, "HISS": 1.25, "r²SCAN": 0.73}, "distance_between_the_minima_u½Å": {"HSE06": 1.26, "DD-r²SCAN": 1.21, "HISS": 1.28, "r²SCAN": 1.18}, "longest_move_of_an_atom_Å": {"HSE06": 0.17, "DD-r²SCAN": 0.17, "HISS": 0.13, "r²SCAN": 0.19}, "states": [{"charge": 0, "net_spin_μB": 1, "structure_in_HSE06": "One P lies on a 4-fold site of Ge, with 3 Si at 2.29 Å. One C lies 0.58 Å from a 4-fold site of Si, with 3 Ge at 2.00 Å. Those two atoms are 3.01 Å apart.", "relaxation_energy_eV": {"HSE06": 0.14, "DD-r²SCAN": 0.14, "HISS": 0.16, "r²SCAN": 0.13}, "phonon_energy_meV": {"HSE06": 27, "DD-r²SCAN": 28, "HISS": 28, "r²SCAN": 28}, "Huang_Rhys_factor": {"HSE06": 5.2, "DD-r²SCAN": 5.0, "HISS": 5.7, "r²SCAN": 4.6}}, {"charge": -1, "net_spin_μB": 0, "structure_in_HSE06": "One P lies on a 4-fold site of Ge, with 3 Si at 2.28 Å. One C lies 0.75 Å from a 4-fold site of Si, with 3 Ge at 1.94 Å. Those two atoms are 3.22 Å apart.", "relaxation_energy_eV": {"HSE06": 0.13, "DD-r²SCAN": 0.13, "HISS": 0.16, "r²SCAN": 0.11}, "phonon_energy_meV": {"HSE06": 27, "DD-r²SCAN": 27, "HISS": 29, "r²SCAN": 26}, "Huang_Rhys_factor": {"HSE06": 4.9, "DD-r²SCAN": 4.6, "HISS": 5.4, "r²SCAN": 4.2}}], "electron_capture": {"reaction": "C_Si–P_Ge(0) + e⁻ → C_Si–P_Ge(-1)", "centre": "neutral", "energy_released_eV": {"HSE06": 0.15, "DD-r²SCAN": 0.14, "HISS": 0.1, "r²SCAN": 0.05}, "barrier_on_the_curves_eV": {"HSE06": 0.0, "DD-r²SCAN": 0.0, "HISS": 0.0, "r²SCAN": 0.01}, "Marcus's_barrier_eV": {"HSE06": 0.0, "DD-r²SCAN": 0.0, "HISS": 0.0, "r²SCAN": 0.01}, "absorbed_light_that_frees_the_carrier_eV": {"HSE06": 0.29, "DD-r²SCAN": 0.28, "HISS": 0.26, "r²SCAN": 0.17}, "direct_multiphonon_cross_section_at_300_K_cm²": {"HSE06": 9.9e-15, "DD-r²SCAN": 9.1e-15, "HISS": 4.7e-15, "r²SCAN": 3e-15}, "its_range_among_the_hybrids_in_decades": 0.3, "in_HSE06": {"coupling_eV_per_u½Å": 0.023, "coupling_taken_at": "C_Si–P_Ge(-1)", "Sommerfeld_factor_at_300_K": 1.0, "coefficient_at_300_K_cm³_per_s": 2e-07, "cross_section_cm²": {"150 K": 1.7e-14, "450 K": 7e-15}, "its_activation_energy_near_300_K_eV": -0.02}}, "hole_capture": {"reaction": "C_Si–P_Ge(-1) + h⁺ → C_Si–P_Ge(0)", "centre": "attractive", "energy_released_eV": {"HSE06": 0.94, "DD-r²SCAN": 0.96, "HISS": 1.25, "r²SCAN": 0.73}, "barrier_rests_on_an_extended_curve_in": "HSE06, DD-r²SCAN, HISS and r²SCAN", "barrier_on_the_curves_eV": {"HSE06": 1.34, "DD-r²SCAN": 1.29, "HISS": "over 2.5", "r²SCAN": 0.63}, "Marcus's_barrier_eV": {"HSE06": 1.19, "DD-r²SCAN": 1.28, "HISS": 1.88, "r²SCAN": 0.79}, "emitted_light_eV": {"HSE06": 0.8, "DD-r²SCAN": 0.82, "HISS": 1.09, "r²SCAN": 0.6}, "its_width_at_0_K_eV": {"HSE06": 0.15, "DD-r²SCAN": 0.15, "HISS": 0.16, "r²SCAN": 0.14}, "absorbed_light_that_frees_the_carrier_eV": {"HSE06": 1.07, "DD-r²SCAN": 1.08}, "doubts_on_the_cross_section": "In HSE06 the capture releases over three times its relaxation energy, where one vibration gives far too little, and other routes usually take over. An attractive centre often captures much faster through its hydrogen-like states.", "direct_multiphonon_cross_section_at_300_K_cm²": {"HSE06": "under 1e-24", "DD-r²SCAN": "under 1e-24", "HISS": "under 1e-24", "r²SCAN": 2.4e-20}, "in_HSE06": {"coupling_eV_per_u½Å": 0.023, "coupling_taken_at": "C_Si–P_Ge(0)", "Sommerfeld_factor_at_300_K": 5.4}}, "agreement_between_methods": {"the_level_lies": {"in the gap's upper half": "HSE06, DD-r²SCAN, HISS and r²SCAN"}, "the_lower_barrier_on_the_curves_is": {"the electron's": "HSE06, DD-r²SCAN, HISS and r²SCAN"}, "the_electron's_capture_is": {"inverted": "HSE06 and DD-r²SCAN", "not inverted": "HISS and r²SCAN"}, "the_hole's_capture_is": {"inverted": "HSE06, DD-r²SCAN, HISS and r²SCAN"}, "range_of_λ_among_the_hybrids_as_percent_of_its_mean": 18}, "atoms_in_HSE06": {"orbital_that_takes_the_carrier": "By Löwdin's projections at x = 0.5 and one k-point, which can make like atoms differ, it has 53% on C1 (mostly p), and 6% on the half of the atoms that is furthest from the defect.", "bonds_and_near_distances_that_change_most_Å_from_0_to_-1": ["Ge3–C1 2.000 → 1.940", "Ge2–C1 2.000 → 1.940", "Ge1–C1 2.000 → 1.940", "Si4–Ge3 2.413 → 2.395", "Ge2–Si5 2.412 → 2.395", "Ge1–Si6 2.412 → 2.395"], "columns": "atom | place at x = 0, in Å from the defect's middle | move to x = 1, in Å | moments at x = 0 and 1, in μB", "nearest_atoms": ["P1 | 0.87 0.87 -0.87 | 0.02 0.02 -0.02 | 0.07 0.00", "C1 | -0.87 -0.87 0.87 | -0.10 -0.10 0.10 | 0.56 0.00", "Ge1 | 0.60 -1.83 1.83 | -0.05 0.01 -0.01 | 0.03 0.00", "Ge2 | -1.82 0.60 1.82 | 0.01 -0.05 -0.01 | 0.03 0.00", "Ge3 | -1.82 -1.82 -0.60 | 0.01 0.01 0.05 | 0.03 0.00", "Si1 | 2.22 2.22 0.40 | 0.01 0.01 -0.01 | 0.01 0.00", "Si2 | -0.40 2.22 -2.22 | 0.01 0.01 -0.01 | 0.01 0.00", "Si3 | 2.22 -0.40 -2.22 | 0.01 0.01 -0.01 | 0.01 0.00", "Si4 | -3.31 -3.31 0.57 | 0.00 0.00 -0.02 | 0.03 0.00", "Si5 | -3.32 -0.57 3.32 | 0.00 0.02 0.00 | 0.03 0.00", "Si6 | -0.57 -3.32 3.32 | 0.02 0.00 0.00 | 0.03 0.00"]}, "curves_in_HSE06": {"columns": "x | Q in u½Å | the cell's energy in eV above its own minimum, of C_Si–P_Ge(0) | of C_Si–P_Ge(-1). Brackets mark a point that the curve leaves out, as one charge's electrons are changing their state there or before it, and a dash one that wasn't obtained.", "points": ["-5.35 | -6.76 | 2.144 | –", "-3.60 | -4.54 | 1.255 | (1.667)", "-2.16 | -2.72 | 0.559 | (1.017)", "-1.00 | -1.27 | 0.133 | 0.482", "0.00 | 0.00 | 0.000 | 0.131", "0.25 | 0.32 | 0.009 | 0.075", "0.50 | 0.63 | 0.035 | 0.034", "0.75 | 0.95 | 0.078 | 0.009", "1.00 | 1.26 | 0.140 | 0.000", "2.02 | 2.55 | 0.564 | 0.143", "3.08 | 3.89 | 1.276 | 0.591", "4.24 | 5.36 | (2.267) | 1.372", "5.57 | 7.04 | – | 2.560"]}, "host_crystal": {"primitive_cell_Å": ["2.7734 -2.7734 0.0000", "-2.7734 0.0000 -2.7734", "2.7734 2.7734 0.0000"], "supercell_matrix": [[3, 6, 3], [3, 0, 3], [3, 0, -3]], "nearest_image_Å": 16.6, "means_over_directions_in_HSE06": {"optical_permittivity": 12.37, "static_permittivity": 12.4}, "masses_of_one_band_and_valley_in_HSE06": {"electron": {"density_of_states": 0.33, "harmonic_mean": 0.26}, "hole": {"density_of_states": 0.46, "harmonic_mean": 0.16}}}, "notes_on_the_results": {"notes_with_values_in_HSE06_unless_they_name_another_method": ["The search for starts, in HSE06 or r²SCAN, met a state well under its own lowest C_Si–P_Ge(0), at this charge or another, in which the host had rearranged further or another defect had formed. That state wasn't taken as a start.", "The search for starts, in HSE06 or r²SCAN, met a state well under its own lowest C_Si–P_Ge(-1), at this charge or another, in which the host had rearranged further or another defect had formed. That state wasn't taken as a start."]}, "run_times": ["HSE06 relaxation and search for lower electronic states in our DFT code, 3 runs (216 atoms): 42 to 47 s each on one H100.", "HSE06 in our DFT code: both charges' relaxations, the points of both curves, and the searches for lower electronic states (216 atoms): 463 s on one H100.", "HSE06 relaxation of the perfect supercell, and band edges in the primitive cell, in our DFT code (216 atoms): 18 s on one H200.", "HSE06 electron–phonon couplings with the band edges in our DFT code (216 atoms): 381 s on one H100.", "DD-r²SCAN in our DFT code: both charges' relaxations, the points of both curves, and the searches for lower electronic states (216 atoms): 567 s on one H100.", "DD-r²SCAN relaxation of the perfect supercell, and band edges in the primitive cell, in our DFT code (216 atoms): 28 s on one H200.", "HISS in our DFT code: both charges' relaxations, the points of both curves, and the searches for lower electronic states (216 atoms): 598 s on one H100.", "HISS relaxation of the perfect supercell, and band edges in the primitive cell, in our DFT code (216 atoms): 36 s on one H200.", "r²SCAN in our DFT code: both charges' relaxations, the points of both curves, and the searches for lower electronic states (216 atoms): 3,575 s on 32 vCPUs (AMD EPYC 9755).", "r²SCAN relaxation of the perfect supercell, and band edges in the primitive cell, in our DFT code (216 atoms): 45 s on 32 vCPUs (AMD EPYC)."]}